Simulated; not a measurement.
{"formula": "Ti6CoZn", "space_group": "I4/mmm", "property": "electric field gradients and quadrupole couplings", "method": {"name": "r²SCAN", "program": "dft", "known_error": "In our tests on 74 crystals, none a known magnet or with a U, 83 quadrupole couplings lay typically 10% from the measured ones, but small ones can be far off, and in four salts with nearly degenerate d orbitals Fe's Mössbauer splittings were mostly 1.6 to 3 times too large."}, "notes": ["The gradients are for atoms at rest. Vzz is the tensor's principal value of largest size. A coupling is the size of eQVzz/h, for the isotope's tabulated quadrupole moment Q (Stone, IAEA, INDC(NDS)-0833, 2021). A site's number counts its element's sites in the structure's order.", "The gradients are those of the magnetic state, whose order, uneven filling of the orbitals or slight distortion can give a site a gradient or an asymmetry that the structure's symmetry forbids. Where it makes a site's atoms differ, the largest is given. An NQR line leaves out the hyperfine field of that order, which would split it.", "The remaining notes are on the crystal's structure and ground state.", "r²SCAN puts the magnetic metals Cr, Fe and Co too low in energy beside many of their compounds, so one that has been made can seem unstable, most of all where that element is among its competing phases.", "r²SCAN can give a metal moments that are too large, or that the real one lacks, and can choose the wrong order."], "caution": "Some of these results are doubtful; see the notes after them.", "structure": {"cell": {"a": 4.152, "c": 14.672}, "sites": [["Ti", "4e", 0, 0, 0.25], ["Ti", "8g", 0, 0.5, 0.115], ["Co", "2a", 0, 0, 0], ["Zn", "2b", 0, 0, 0.5]], "relaxed_in": "r²SCAN", "starting_structure": "a calculated one from the Alexandria database"}, "values": {"sites": {"Ti1": {"Vzz_1e21_V_per_m2": -0.68, "asymmetry": 0.06, "isotope": "49Ti", "quadrupole_coupling_size_MHz": 4.07, "highest_NQR_line_MHz": 0.873}, "Ti2": {"Vzz_1e21_V_per_m2": -0.58, "asymmetry": 0.01, "isotope": "49Ti", "quadrupole_coupling_size_MHz": 3.49, "highest_NQR_line_MHz": 0.748}, "Co": {"Vzz_1e21_V_per_m2": -1.72, "asymmetry": 0.02, "Vzz_axis": "along c", "isotope": "59Co", "quadrupole_coupling_size_MHz": 17.5, "highest_NQR_line_MHz": 3.74}, "Zn": {"Vzz_1e21_V_per_m2": -1.25, "asymmetry": 0.02, "isotope": "67Zn", "quadrupole_coupling_size_MHz": 3.68, "highest_NQR_line_MHz": 1.1}}}, "ground_state": {"method": "r²SCAN", "program": "dft", "energy_above_hull_meV_per_atom": 60, "magnetic_order": "antiferromagnetic", "kind_of_order_is_decided_in_this_method": false}, "notes_on_the_results": {"notes": ["By Löwdin's projections, Co's d orbitals hold 7.80 electrons, and dxy + dx²−y² − (dxz + dyz)/2 − dz² is 0.00, with z along the axis of Vzz. These counts move charge from anions to cations, so they compare only between sites with like neighbours, and to about 0.03 electron. A positive imbalance makes Vzz more positive, but uneven p orbitals, which aren't counted, often outweigh it.", "At Ti1, Ti2 and Zn, a coarser mesh of k-points may change the gradient by up to a quarter, or by 0.04 × 10²¹ V/m² where it is small.", "The remaining notes are on the crystal's structure and ground state.", "The magnetic order is undecided, since the lowest states are too close to rank with confidence."]}, "run_times": {"this_property": ["r²SCAN single point with electric field gradients, 2 runs (16 atoms, spin-polarised): 65 s (420 k-points) and 1.9 min (864 k-points) on 16 vCPUs (AMD EPYC).", "r²SCAN single point (16 atoms, 400 k-points, spin-polarised): 92 s on 16 vCPUs (AMD EPYC).", "Together these used 73 vCPU-minutes."]}}